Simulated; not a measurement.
{"formula": "YIrGa5", "space_group": "P4/mmm", "property": "relaxed structure and formation energy", "method": {"name": "r²SCAN", "program": "dft", "known_error": "On alloys and other crystals with few anions or none in our tests, it missed measured formation enthalpies by 0.05 eV per atom and volumes by 1.5% on average. Its competing phases and elements may have used any of our builds. Put on one zero, their energies agreed within 0.13 meV per atom in nine of ten, but about one magnetic run in fifty ended in another state."}, "notes": ["A learned potential took the relaxation's first steps, and DFT finished it. No distortion of lower symmetry was looked for, except any that an order of spins or orbitals brings, so the crystal may be unstable against one.", "The values with spin–orbit coupling rest on a further run, with no atom moved. All the others leave it out.", "The hull is built from a list of measured and predicted phases of these elements, in the same method. Most of those were relaxed by a learned potential and then loosely by DFT, which in a few left the potential's cell as it was.", "In our tests the cohesive energies of 22 transition metals missed by 0.4 eV per atom on average, and a compound carries its elements' errors in proportion.", "The states at the Fermi level are averaged over about 0.1 eV.", "A label such as Ga1 counts that element's sites, in the structure's order.", "The formation energy is relative to hcp Y (ferromagnetic in r²SCAN, unlike the real metal; the moments lower that metal by about 40 meV per Y atom), fcc Ir and α-Ga.", "Our list of phases has no other structure of this formula, so none was compared."], "values": {"formation_energy_eV_per_atom": -0.598, "energy_above_hull_meV_per_atom": 16, "cohesive_energy_eV_per_atom": 4.23, "band_gap_eV": 0.0, "states_at_fermi_level_per_eV_per_atom": 0.26, "unenhanced_sommerfeld_coefficient_mJ_per_K2_per_mol_of_atoms": 0.6, "density_g_per_cm3": 8.25, "volume_Å3_per_atom": 18.11, "magnetic_order": "none", "formation_energy_with_spin_orbit_eV_per_atom": -0.594, "band_gap_with_spin_orbit_eV": 0.0, "states_at_fermi_level_with_spin_orbit_per_eV_per_atom": 0.25, "dimensions_of_bonding": 3, "is_polar": false, "nearest_neighbours_Å": {"Ir–Ga": 2.54, "Ga–Ga": 2.68, "Y–Ga": 2.99}, "neighbours": {"Y": "12 Ga (8 at 2.99 and 4 at 3.05 Å) and 2 Ir at 3.41 Å", "Ir": "8 Ga at 2.54 Å and 2 Y at 3.41 Å", "Ga1": "8 Ga at 2.99 Å and 4 Y at 3.05 Å [cuboctahedron]", "Ga2": "2 Ir at 2.54 Å, 7 Ga (1 at 2.68, 2 at 2.99 and 4 at 3.05 Å) and 2 Y at 2.99 Å"}, "lowest_mixture_of_other_formulas": [{"formula": "Y4Ir3Ga16", "space_group": "P4/mmm", "share_of_atoms": 0.743, "formation_energy_eV_per_atom": -0.671, "structure_is_by_analogy": true}, {"formula": "Ir3Ga16", "space_group": "Ccce", "share_of_atoms": 0.162, "formation_energy_eV_per_atom": -0.278, "structure_is_by_analogy": true}, {"formula": "Y2Ir3Ga9", "space_group": "Cmcm", "share_of_atoms": 0.095, "formation_energy_eV_per_atom": -0.739, "structure_is_from": "the Materials Project"}], "energy_above_that_mixture_meV_per_atom": 16}, "structure": {"cell": {"a": 4.313, "c": 6.814}, "sites": [["Y", "1a", 0, 0, 0], ["Ir", "1b", 0, 0, 0.5], ["Ga", "1c", 0.5, 0.5, 0], ["Ga", "4i", 0, 0.5, 0.3037]], "relaxed_in": "r²SCAN", "before_relaxation": {"source": "a calculated one from the Open Quantum Materials Database", "space_group": "P4/mmm", "cell": {"a": 4.34, "c": 6.863}, "sites": [["Y", "1a", 0, 0, 0], ["Ir", "1b", 0, 0, 0.5], ["Ga", "1c", 0.5, 0.5, 0], ["Ga", "4i", 0, 0.5, 0.3023]]}}, "notes_on_the_results": {"notes": ["The relaxed crystal is itself among the listed phases, one built by analogy with a form of YCoGa₅.", "No lower state came from starting with parallel or opposed spins."]}, "run_times": {"relaxation_and_ground_state": ["The learned potential PET-MAD, first guess at the structure, which DFT may not use (7 atoms): 14 s on 4 vCPUs (Intel Xeon).", "r²SCAN single point, 9 runs: from 7 s (7 atoms, 256 k-points, light settings) to 31 s (14 atoms, 128 k-points, spin-polarised, light settings) on 4 vCPUs (AMD EPYC), summing to 2.4 min.", "r²SCAN relaxation (7 atoms, 294 k-points, 5 steps): 16 s on 4 vCPUs (AMD EPYC).", "r²SCAN relaxation (7 atoms, 640 k-points, 5 steps): 7 s on 16 vCPUs (AMD EPYC).", "r²SCAN single point with band energies (7 atoms, 384 k-points, bands at 179 k-points): 13 s on 4 vCPUs (AMD EPYC).", "r²SCAN single point with density of states (7 atoms, 245 k-points, 1,960-point k-mesh for the density of states): 14 s on 4 vCPUs (AMD EPYC).", "r²SCAN+SOC single point with density of states (7 atoms, 245 k-points, 1,960-point k-mesh for the density of states): 19 s on 16 vCPUs (AMD EPYC).", "Together these used 20 vCPU-minutes."]}}